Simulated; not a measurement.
{"formula": "KCu3Se2", "space_group": "C2/m", "property": "Seebeck coefficient against doping and temperature", "of": {"carriers": "holes"}, "method": {"name": "Boltzmann equation at a constant relaxation time, on r²SCAN's bands with spin–orbit coupling", "program": "The DFT code and BoltzTraP2 26.3.1", "known_error": "In our tests on 18 doped crystals with gaps under 1 eV in r²SCAN, it missed 76 measured coefficients by 24 μV/K in the median, and nine in ten by under 100."}, "notes": ["BoltzTraP2 interpolated the bands from 344 k-points that symmetry leaves distinct, and misses further points near the edges by about 4 meV.", "The undoped values hang on the gap, and the coefficient above all on the assumption that electrons and holes have the same relaxation time. At 300 K they hold only for a perfect crystal, since a real one's defects can outnumber so few carriers.", "Each mass is that of one parabolic band with as many holes and the same conductivity or Seebeck coefficient. Those are of the holes alone, and count the undoped crystal's own among them.", "While one sign of carrier conducts, the coefficient depends on how the relaxation time changes with energy, and not on its length. The second set of values has scattering in proportion to the density of states, which in doped crystals missed measurements by more, nearly always falling short, and sometimes had the wrong sign.", "The highest power factor is sought among the dopings of 10¹⁷ to 10²¹ per cm³ that give the coefficient the carriers' own sign, and leave the Fermi level within 0.5 eV of the gap.", "Doping only moves the Fermi level in the static crystal's bands, which is crude at 10²¹ per cm³. Phonon drag and polarons are left out, and whether the crystal can be so doped or so heated isn't calculated.", "The remaining notes are on the crystal's structure and ground state.", "r²SCAN puts Cu's and Ag's filled d levels too high, so such a compound's gap is typically 0.6 to 1.1 eV too narrow, and can close."], "caution": "Some of these results are doubtful; see the notes after them.", "structure": {"cell": {"a": 15.172, "b": 3.995, "c": 8.4, "beta": 112.23}, "sites": [["K", "4i", 0.1356, 0, 0.0477], ["Cu", "4i", 0.0603, 0, 0.4135], ["Cu", "4i", 0.3106, 0, 0.5527], ["Cu", "4i", 0.4143, 0, 0.3775], ["Se", "4i", 0.1976, 0, 0.6878], ["Se", "4i", 0.4777, 0, 0.7663]], "relaxed_in": "r²SCAN", "starting_structure": "a calculated one from the Open Quantum Materials Database"}, "values": {"net_doping_per_cm3": [1e+18, 1e+19, 1e+20, 1e+21], "seebeck_coefficient_microvolt_per_K": {"300 K": [583, 386, 192, 64], "600 K": [-25, 422, 281, 118], "900 K": [-101, 50, 315, 154]}, "seebeck_coefficient_with_scattering_by_density_of_states_microvolt_per_K": {"300 K": [525, 350, 156, 32], "600 K": [-324, -157, 215, 73], "900 K": [-208, -236, -18, 107]}, "seebeck_coefficient_by_axis_microvolt_per_K": {"best conducting": {"300 K": [580, 382, 188, 54], "600 K": [275, 448, 271, 109], "900 K": [-293, 286, 320, 148]}, "second": {"300 K": [616, 421, 240, 108], "600 K": [-387, 421, 346, 151], "900 K": [138, -312, 345, 178]}, "third": {"300 K": [586, 398, 202, 41], "600 K": [-184, -41, 260, 96], "900 K": [-159, -40, 42, 134]}}, "conductivity_over_relaxation_time_1e18_per_ohm_m_s": {"300 K": [0.037, 0.37, 3.5, 23], "600 K": [0.14, 0.31, 2.8, 22], "900 K": [0.87, 0.75, 2.5, 21]}, "conductivity_over_relaxation_time_by_axis_1e18_per_ohm_m_s": {"best conducting": {"300 K": [0.1, 0.99, 9.3, 54], "600 K": [0.2, 0.75, 7.0, 52], "900 K": [0.97, 1.1, 5.8, 48]}, "second": {"300 K": [0.009, 0.09, 0.88, 14], "600 K": [0.12, 0.13, 1.1, 14], "900 K": [0.94, 0.6, 1.3, 13]}, "third": {"300 K": [0.0028, 0.027, 0.27, 1.7], "600 K": [0.097, 0.043, 0.21, 1.5], "900 K": [0.69, 0.54, 0.25, 1.3]}}, "undoped_seebeck_coefficient_microvolt_per_K": {"300 K": -310, "600 K": -161, "900 K": -115}, "undoped_seebeck_coefficient_with_scattering_by_density_of_states_microvolt_per_K": {"300 K": -605, "600 K": -299, "900 K": -204}, "undoped_seebeck_coefficient_by_axis_microvolt_per_K": {"best conducting": {"300 K": 111, "600 K": 111, "900 K": -289}, "second": {"300 K": -660, "600 K": -373, "900 K": 118}, "third": {"300 K": -560, "600 K": -263, "900 K": -168}}, "undoped_conductivity_over_relaxation_time_1e18_per_ohm_m_s": {"300 K": 0.0017, "600 K": 0.16, "900 K": 0.9}, "undoped_conductivity_over_relaxation_time_by_axis_1e18_per_ohm_m_s": {"best conducting": {"300 K": 0.0021, "600 K": 0.18, "900 K": 1.0}, "second": {"300 K": 0.0016, "600 K": 0.17, "900 K": 0.94}, "third": {"300 K": 0.0013, "600 K": 0.13, "900 K": 0.72}}, "undoped_carriers_of_each_sign_per_cm3": {"300 K": 1e+16, "600 K": 1.2e+18, "900 K": 7.6e+18}, "fermi_level_below_the_valence_band_top_eV": {"300 K": [-0.12, -0.06, 0.01, 0.14], "600 K": [-0.26, -0.17, -0.05, 0.12], "900 K": [-0.33, -0.28, -0.13, 0.09]}, "conductivity_mass_in_electron_masses": {"300 K": [0.76, 0.76, 0.81, 1.2], "600 K": [0.98, 0.99, 1.0, 1.3], "900 K": [1.2, 1.2, 1.2, 1.4]}, "seebeck_mass_in_electron_masses": {"300 K": [2.0, 2.0, 1.9, 2.2], "600 K": [2.0, 2.0, 2.0, 2.2], "900 K": [2.1, 2.1, 2.1, 2.1]}, "highest_power_factor_over_relaxation_time_1e10_W_per_m_K2_s": {"300 K": 13, "600 K": 32, "900 K": 50}, "doping_at_that_power_factor_per_cm3": {"300 K": 1e+20, "600 K": 6e+20, "900 K": 1e+21}, "seebeck_coefficient_at_that_power_factor_microvolt_per_K": {"300 K": 168, "600 K": 145, "900 K": 157}, "gap_of_these_bands_eV": 0.38}, "ground_state": {"method": "r²SCAN", "program": "dft", "energy_above_hull_meV_per_atom": 23, "magnetic_order": "none"}, "notes_on_the_results": {"notes": ["The undoped crystal's own electrons and holes change the coefficient by 10 μV/K or more up to 10¹⁹ per cm³ at 600 K and up to 10²⁰ at 900 K, and the second set's often at heavier doping and lower temperature too. Those values, of which some even have their sign reversed, hang on the gap, and on giving electrons and holes the same relaxation time. r²SCAN usually makes a gap too narrow. HSE06 gives these bands a gap of 1.02 eV.", "The bands have a gap of 0.38 eV, against a gap of 0.39 eV without spin–orbit coupling.", "Within 0.3 eV of their top, the valence bands have maxima at the zone-boundary point k = (0, 0, 0.5) (one valley), at the zone-boundary point k = (0, 0, 0.5) (one valley, 0.11 eV lower) and at Γ (one valley, 0.21 eV lower). Here k is in the reciprocal axes of the conventional cell. Valleys with a barrier of under 15 meV between them count as one.", "The values without an axis are for grains of all orientations side by side. In so low a symmetry the axes are the conductivity's principal ones, which are found anew at each doping and temperature. It can conduct under 5% as well along the third as it does at best, so the coefficient there is of little use, and a few carriers of the other sign can set it.", "The remaining notes are on the crystal's structure and ground state.", "Learned potentials relaxed some other structures of this formula and put them higher, and DFT didn't calculate them, so one may still be lower."]}, "run_times": {"this_property": ["r²SCAN+SOC single point with band energies, 3 runs (12 atoms, 80 k-points): from 32 s (bands at 174 k-points) to 65 s (bands at 58 k-points) on 16 vCPUs, summing to 2.2 min.", "BoltzTraP2, band interpolation and Boltzmann transport (12 atoms, 8 bands, 344 irreducible k-points): 8 s on 4 vCPUs (AMD EPYC).", "BoltzTraP2, band interpolation and search for valleys (12 atoms, 8 bands, 344 irreducible k-points): 6 s on 4 vCPUs (AMD EPYC).", "Together these used 36 vCPU-minutes."]}}